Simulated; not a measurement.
{"formula": "PtAg2Au6", "space_group": "C2/m", "property": "optical response and colour of a metal", "method": {"name": "r²SCAN", "program": "dft", "known_error": "In our tests on 21 metals, its reflectance near 633 nm missed the measured one by 4 percentage points in the median, but by 19 to 28 in copper, TiN and AuAl₂, and in an earlier test by 38 in VN."}, "notes": ["The spectrum is that of independent particles, without local fields or spin–orbit coupling. The free electrons' damping isn't calculated, but taken as 0.1 eV. The transitions between bands are smeared by 0.1 eV, and their lifetimes, which would smooth peaks and dips, are left out.", "A reflectance is a flat surface's at normal incidence, and the colour is that of its mirror reflection in daylight. They and ε are means over polarisations. The film is free-standing and has that mean ε, and the sunlight is AM1.5G. The sphere is far smaller than the wavelength, and a value for a range is a mean over photon energy.", "r²SCAN puts the filled d bands of Ag and Au too high, so any transitions from them begin too low, in a true metal by some tenths of an eV.", "The lowest plasmon is taken as the first energy at which ε₁ rises through zero with an ε₂ under 2, or under 5 if that zero is sharp."], "values": {"unscreened_plasma_energy_of_free_electrons_eV": 7.28, "least_unscreened_plasma_energy_over_polarisations_eV": 6.67, "polarisation_of_plasmon_and_onset": "in the direction in which the crystal conducts best", "lowest_plasmon_eV": null, "interband_onset_eV": null, "reflectance_percent": {"450 nm": 52, "550 nm": 62, "633 nm": 69, "650 nm": 70}, "permittivity_at_633_nm": {"ε1": -11, "ε2": 10}, "interband_ε2": {"0.5 eV": 67, "0.75 eV": 29, "1 eV": 14, "1.25 eV": 11, "1.5 eV": 11, "2 eV": 9.6, "3 eV": 7.6, "5 eV": 5.0}, "plasmonic_quality_−ε1/ε2_at_633_nm": 1.0, "colour_CIELAB": {"L*": 83, "a*": 2, "b*": 9, "C*": 10}, "sunlight_absorbed_by_an_opaque_piece_percent": 26, "daylight_through_a_10_nm_film_percent": 38, "width_of_hyperbolic_range_eV": 0.0, "absorption_of_a_small_sphere_in_water_um2_per_um3": {"400 to 700 nm": 27, "700 to 1350 nm": 3.3}, "mean_interband_ε2_from_800_to_2500_nm": 22}, "structure": {"cell": {"a": 8.663, "b": 4.898, "c": 7.497, "beta": 101.02}, "sites": [["Pt", "2a", 0, 0, 0], ["Ag", "4i", 0.2223, 0, 0.3338], ["Au", "4i", 0.1084, 0, 0.6686], ["Au", "4i", 0.333, 0, 0.9975], ["Au", "4i", 0.4442, 0, 0.6657]], "relaxed_in": "r²SCAN", "starting_structure": "a calculated one from the Alexandria database"}, "ground_state": {"method": "r²SCAN", "program": "dft", "energy_above_hull_meV_per_atom": 45, "magnetic_order": "none"}, "notes_on_the_results": {"notes": ["The free electrons' plasma energy is 7.28 eV (7.6 along a, 7.5 along b and 6.7 perpendicular to the ab plane). The plasmon is given for light polarised in the direction in which the crystal conducts best. That polarisation's ε₁ first rises through zero at 4.76 eV, but with an ε₂ of 4.8 that is too damped to count as a plasmon. With such a loss a zero counts only if its width is under a fifth of its energy, and this one's width is more than that energy. That polarisation has no plasmon up to 24 eV.", "For light polarised in the direction in which the crystal conducts best, the ε₂ of the transitions between bands is already over 1 at 0.3 eV, the lowest energy that is looked at, so no onset is given.", "At 633 nm, depending on the polarisation, the reflectance runs from 65 to 73%, a contrast of 8 points.", "The absorption of a small sphere of it in water has no strong, clear peak between 0.5 and 5 eV, but rises to 75 μm² per μm³ by 5 eV. The sphere's plasmon needs ε₁ near −3.5 and a small ε₂.", "From 4.77 eV to 5.77 eV, ε₁ is negative for one polarisation and positive for another. But to count as hyperbolic it has to be larger in size than ε₂ in both, and no such range is 0.05 eV wide. Within that stretch it comes nearest at 5.26 eV, where ε is −0.36 + 4.8i nearly perpendicular to the ab plane and 0.34 + 4.4i at 5° from a."]}, "run_times": {"this_property": ["r²SCAN single point with independent-particle optics (9 atoms, 405 k-points, 140 bands, k·p interpolation between the k-points): 2.5 min on 4 vCPUs (Intel Xeon)."]}}